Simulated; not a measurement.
{"material": "amorphous Sc₀.₇Hf₀.₃O₁.₆₅ on monolayer WS₂", "family": "amorphous insulators on monolayer channels", "design": {"channel": "WS2", "host": "Sc", "guest": "Hf", "share": 0.3, "nitrogen": 0}, "what": "one periodic stack of amorphous Sc₀.₇Hf₀.₃O₁.₆₅ and monolayer WS₂, with two interfaces", "formula": "Hf13Sc30W12H8O75S24", "method": "A stack is periodic, with one perfect trigonal prismatic sheet of 12 formula units between the two faces of a film of the insulator. The film was melted and quenched alone by the learned potential PET-MAD, with every mass set to 25 u, and four hydrogens on each face, which extra anions balance (two H₂O in an oxide). Restraints kept it within 21 Å, the anions apart, and each hydrogen on an anion near its face. That potential, with D3's dispersion, laid the sheet on the film and set the stack's height. Then r²SCAN+rVV10 relaxed its atoms for up to about eight steps at Γ, and r²SCAN at one other k-point lined up the sheet and the film's middle by the potentials at their atoms. The insulator's edges are medians over 6 cells of the glass alone, which PET-MAD quenched and r²SCAN relaxed. They are from PBE0 with 1/ε∞ of exact exchange, in one snapshot of PET-MAD's zero-point and 300 K vibrations. The sheet is cut from the 2H crystal, as r²SCAN+rVV10 relaxes that. Its edges are the free sheet's in HSE06, each moved as spin–orbit coupling moves r²SCAN's. The code is our DFT code, but for the crystal, the spin–orbit shifts and the glass's ε∞, which are VASP's.", "check_against_measurements": {"summary": "This method failed its check, against 20 barriers for holes by photoemission on MoS₂ and WS₂ of one or more layers. A change of insulator was 1.31 eV off (root mean square), where 0.5 was allowed and predicting no change gives 1.28. The values were 1.0 eV off, and the worst, one each of TiO₂ and ZnO, 2.5 eV. Three changes of channel on silica were 0.95 eV off, against 0.57. Six conduction edges by internal photoemission were from 0.4 eV too low to 1.4 eV too high. These figures are from before hydrogen was tethered to the anions in the melt. The channel's gap, which the barrier for electrons subtracts, is unchecked, as are the density, the permittivity and the bonds.", "properties": {}}, "caveats": ["The barriers rest on the dipoles of the film's faces, which the potential and the assumed amount of hydrogen set, and the standard errors leave that out. The potential feels no long-range field, and nothing keeps a film unpolarised. So a stack's barriers are for the film's middle, between faces whose own can differ by 2 eV. An insulator that is grown on a sheet may meet it quite differently, and its screening of the sheet's gap isn't included.", "A stack has a gap if r²SCAN gives it over 0.3 eV at its one k-point. The others are averaged in, and the mean is unsound if they are the majority.", "By our own rule, a cell is partly crystallised if its cations' strongest Bragg peak is over half a perfect crystal's. Glassy ones have 0.15 to 0.4 of it, and some lie between.", "The hybrid's gaps of these glasses can miss those of real films by about 2 eV either way. Silica's is 9.9 eV against a measured 8.9 (Afanas'ev and Stesmans, 2000).", "The quick quench leaves defects in some films, such as molecules of water, or silicon with under four anions."], "this_stack": {"electron_barrier_ev": 2.231, "hole_barrier_ev": 1.643, "r2scan_gap_at_one_k_point_ev": 2.376}, "mean_of_all_stacks": {"electron_barrier_ev": 2.224, "hole_barrier_ev": 1.654, "percent_with_a_gap": 100.0}, "partly_crystallised": false, "strongest_bragg_peak_of_the_cations": 0.224, "closest_pair_across_without_hydrogen": {"atoms": "S–O", "angstrom": 2.71}, "hydrogens_on_no_anion": 0, "oxygens_with_two_or_more_hydrogens": 0, "quench_ps": 14.1, "structure_from_learned_potential": {"lattice_angstrom": [[10.97, 0.0, 0.0], [-5.485, 9.5, 0.0], [0.0, 0.0, 22.481]], "sites_fractional": [["W", 0.1919, 0.6563, 0.0651], ["S", 0.8584, 0.3233, 0.9952], ["S", 0.8595, 0.3241, 0.1337], ["W", 0.3581, 0.9881, 0.0652], ["S", 0.0252, 0.6563, 0.9955], ["S", 0.0251, 0.6574, 0.1342], ["W", 0.1916, 0.1548, 0.0651], ["S", 0.8587, 0.823, 0.9943], ["S", 0.8574, 0.8236, 0.1339], ["W", 0.358, 0.4892, 0.0643], ["S", 0.0267, 0.1567, 0.9947], ["S", 0.0258, 0.1559, 0.1332], ["W", 0.5245, 0.8225, 0.0642], ["S", 0.1916, 0.4898, 0.9949], ["S", 0.192, 0.489, 0.1336], ["W", 0.526, 0.3237, 0.0653], ["S", 0.1926, 0.9895, 0.9953], ["S", 0.1914, 0.9888, 0.1345], ["W", 0.6921, 0.6563, 0.0639], ["S", 0.3581, 0.3213, 0.9976], ["S", 0.3583, 0.3235, 0.1345], ["W", 0.8595, 0.9896, 0.0636], ["S", 0.5244, 0.6558, 0.9945], ["S", 0.5247, 0.6553, 0.1326], ["W", 0.6926, 0.1569, 0.0646], ["S", 0.3574, 0.8219, 0.9956], ["S", 0.3591, 0.8223, 0.1345], ["W", 0.8581, 0.4902, 0.0649], ["S", 0.5247, 0.1563, 0.996], ["S", 0.5255, 0.1562, 0.134], ["W", 0.0245, 0.8232, 0.0646], ["S", 0.6913, 0.4886, 0.9948], ["S", 0.6922, 0.4909, 0.1341], ["W", 0.0254, 0.3227, 0.0644], ["S", 0.6916, 0.9898, 0.9945], ["S", 0.6934, 0.9899, 0.1331], ["Hf", 0.5586, 0.1124, 0.6376], ["Hf", 0.5807, 0.0998, 0.3506], ["Sc", 0.5228, 0.6321, 0.5582], ["O", 0.2645, 0.3808, 0.4253], ["O", 0.1969, 0.9284, 0.7272], ["O", 0.2733, 0.2356, 0.3349], ["O", 0.9425, 0.4715, 0.5854], ["O", 0.5879, 0.6417, 0.8319], ["O", 0.9384, 0.7896, 0.8087], ["Sc", 0.4112, 0.4478, 0.3484], ["O", 0.9961, 0.7168, 0.6659], ["O", 0.5376, 0.8756, 0.7734], ["O", 0.0399, 0.1047, 0.3984], ["O", 0.687, 0.511, 0.7125], ["O", 0.6653, 0.1377, 0.26], ["Hf", 0.6957, 0.6482, 0.4205], ["Sc", 0.8893, 0.3357, 0.2797], ["O", 0.1597, 0.158, 0.5146], ["O", 0.6601, 0.1075, 0.4309], ["O", 0.0963, 0.3892, 0.6864], ["O", 0.8271, 0.5875, 0.4682], ["O", 0.7029, 0.9988, 0.3424], ["O", 0.1342, 0.1185, 0.7891], ["O", 0.0173, 0.85, 0.5599], ["O", 0.9171, 0.0057, 0.6022], ["Sc", 0.6059, 0.2986, 0.7609], ["Hf", 0.4942, 0.7918, 0.6927], ["Sc", 0.8841, 0.2874, 0.7365], ["O", 0.7275, 0.3301, 0.4872], ["O", 0.8327, 0.6677, 0.3441], ["O", 0.0408, 0.302, 0.5785], ["O", 0.9783, 0.2836, 0.3533], ["O", 0.9173, 0.1231, 0.7241], ["Hf", 0.2561, 0.8707, 0.3998], ["Sc", 0.0136, 0.6469, 0.2885], ["O", 0.123, 0.7173, 0.4642], ["O", 0.4984, 0.7995, 0.543], ["O", 0.0056, 0.3886, 0.465], ["Sc", 0.1564, 0.3397, 0.5014], ["Sc", 0.0379, 0.1801, 0.6499], ["Sc", 0.3543, 0.2099, 0.5835], ["Hf", 0.1369, 0.5112, 0.6109], ["O", 0.4475, 0.4258, 0.5955], ["Sc", 0.8605, 0.2784, 0.5322], ["Sc", 0.0696, 0.1831, 0.3106], ["O", 0.5749, 0.6843, 0.646], ["Sc", 0.7046, 0.9514, 0.5688], ["O", 0.3846, 0.3451, 0.8799], ["O", 0.124, 0.8364, 0.3293], ["Sc", 0.0455, 0.731, 0.7563], ["O", 0.6617, 0.1111, 0.5565], ["O", 0.4747, 0.2201, 0.6826], ["Sc", 0.4493, 0.7416, 0.3329], ["Sc", 0.8446, 0.0893, 0.4092], ["O", 0.7417, 0.2825, 0.6797], ["O", 0.4124, 0.1042, 0.3953], ["O", 0.8231, 0.9879, 0.8429], ["O", 0.8396, 0.4908, 0.2521], ["O", 0.8162, 0.8216, 0.7174], ["Sc", 0.1923, 0.5562, 0.7483], ["Sc", 0.3747, 0.9238, 0.7842], ["Sc", 0.1505, 0.482, 0.3848], ["O", 0.4117, 0.9036, 0.3363], ["O", 0.5654, 0.2629, 0.576], ["Hf", 0.2632, 0.1734, 0.4234], ["O", 0.0826, 0.5207, 0.2496], ["Sc", 0.8398, 0.5052, 0.66], ["O", 0.2712, 0.675, 0.6698], ["Hf", 0.9651, 0.9678, 0.5096], ["O", 0.8649, 0.0902, 0.5], ["Sc", 0.4977, 0.483, 0.6802], ["O", 0.9344, 0.9752, 0.2949], ["O", 0.4765, 0.9623, 0.8703], ["O", 0.5176, 0.4615, 0.2674], ["O", 0.4203, 0.3598, 0.7567], ["Hf", 0.2874, 0.1422, 0.7364], ["O", 0.5845, 0.4481, 0.3826], ["O", 0.7018, 0.4591, 0.8229], ["Sc", 0.7707, 0.9959, 0.2609], ["O", 0.972, 0.5099, 0.7385], ["O", 0.1405, 0.9607, 0.4331], ["O", 0.2942, 0.5348, 0.3173], ["Sc", 0.692, 0.476, 0.3057], ["O", 0.3082, 0.6891, 0.4127], ["Sc", 0.8481, 0.7902, 0.6279], ["O", 0.5756, 0.8048, 0.2555], ["Sc", 0.6672, 0.0193, 0.8316], ["O", 0.7299, 0.3211, 0.3469], ["O", 0.2762, 0.5347, 0.5429], ["O", 0.3597, 0.0211, 0.591], ["O", 0.566, 0.5528, 0.4889], ["Hf", 0.4054, 0.4815, 0.8184], ["Hf", 0.9332, 0.9771, 0.7788], ["Hf", 0.3091, 0.7307, 0.5024], ["O", 0.7753, 0.5829, 0.5918], ["O", 0.7273, 0.2074, 0.7952], ["Sc", 0.7397, 0.6514, 0.7849], ["O", 0.2122, 0.7277, 0.7902], ["O", 0.4181, 0.2391, 0.4901], ["O", 0.7465, 0.7986, 0.5464], ["O", 0.6414, 0.9697, 0.65], ["Sc", 0.2272, 0.8533, 0.6423], ["O", 0.2086, 0.4678, 0.8284], ["O", 0.3868, 0.9303, 0.4776], ["O", 0.4168, 0.936, 0.6897], ["Sc", 0.8543, 0.4449, 0.4186], ["Sc", 0.9869, 0.6664, 0.5328], ["Hf", 0.531, 0.1348, 0.4931], ["O", 0.4276, 0.1273, 0.7927], ["O", 0.2137, 0.1732, 0.6552], ["O", 0.8415, 0.8628, 0.4321], ["Sc", 0.9799, 0.8876, 0.3634], ["O", 0.5516, 0.6673, 0.3746], ["O", 0.1799, 0.7078, 0.5733], ["O", 0.3954, 0.5787, 0.7362], ["Sc", 0.6464, 0.4456, 0.5299], ["O", 0.0122, 0.5416, 0.3594], ["O", 0.9346, 0.1929, 0.2465], ["H", 0.5519, 0.7357, 0.2244], ["H", 0.6138, 0.1395, 0.2254], ["H", 0.1707, 0.5272, 0.2622], ["H", 0.4694, 0.4252, 0.2302], ["H", 0.1662, 0.4601, 0.8667], ["H", 0.3247, 0.2449, 0.8775], ["H", 0.4628, 0.026, 0.8951], ["H", 0.6873, 0.4416, 0.8649]]}, "structure_after_r2scan": {"lattice_angstrom": [[10.97, 0.0, 0.0], [-5.485, 9.5, 0.0], [0.0, 0.0, 22.481]], "sites_fractional": [["W", 0.2325, 0.6675, 0.0617], ["S", 0.9, 0.3347, 0.9912], ["S", 0.9002, 0.3363, 0.1307], ["W", 0.3988, 0.9999, 0.0605], ["S", 0.067, 0.6677, 0.9908], ["S", 0.0653, 0.6696, 0.1307], ["W", 0.234, 0.1683, 0.0598], ["S", 0.9001, 0.8357, 0.9898], ["S", 0.8997, 0.8346, 0.1299], ["W", 0.3999, 0.5011, 0.0605], ["S", 0.067, 0.1687, 0.9903], ["S", 0.0684, 0.1677, 0.13], ["W", 0.5653, 0.8341, 0.0611], ["S", 0.2329, 0.5016, 0.9912], ["S", 0.2336, 0.5005, 0.1311], ["W", 0.5675, 0.3361, 0.061], ["S", 0.2338, 0.0014, 0.9899], ["S", 0.2325, 0.0012, 0.1299], ["W", 0.7333, 0.6687, 0.0596], ["S", 0.403, 0.3359, 0.9915], ["S", 0.3994, 0.3343, 0.1305], ["W", 0.9008, 0.0019, 0.0602], ["S", 0.5655, 0.6686, 0.9904], ["S", 0.567, 0.6673, 0.1299], ["W", 0.7339, 0.1686, 0.0613], ["S", 0.398, 0.832, 0.9916], ["S", 0.3992, 0.8346, 0.1314], ["W", 0.8997, 0.502, 0.0608], ["S", 0.5672, 0.1686, 0.9915], ["S", 0.5651, 0.1678, 0.1299], ["W", 0.0663, 0.8352, 0.0598], ["S", 0.7334, 0.5014, 0.9902], ["S", 0.7332, 0.5036, 0.13], ["W", 0.0667, 0.3344, 0.0611], ["S", 0.7321, 0.0015, 0.9912], ["S", 0.734, 0.0007, 0.1306], ["Hf", 0.5412, 0.1086, 0.6394], ["Hf", 0.5812, 0.1024, 0.3514], ["Sc", 0.5132, 0.6284, 0.5604], ["O", 0.2557, 0.3794, 0.4263], ["O", 0.1787, 0.9249, 0.7285], ["O", 0.2695, 0.2352, 0.3355], ["O", 0.928, 0.4689, 0.5844], ["O", 0.5621, 0.622, 0.8387], ["O", 0.919, 0.7828, 0.8122], ["Sc", 0.4075, 0.4473, 0.3497], ["O", 0.9801, 0.7114, 0.6674], ["O", 0.5216, 0.8679, 0.7742], ["O", 0.0298, 0.104, 0.3989], ["O", 0.6712, 0.5066, 0.7156], ["O", 0.6629, 0.1352, 0.2595], ["Hf", 0.6896, 0.6434, 0.4221], ["Sc", 0.8892, 0.3341, 0.277], ["O", 0.1498, 0.1539, 0.5159], ["O", 0.6537, 0.11, 0.4326], ["O", 0.0759, 0.3846, 0.6861], ["O", 0.8162, 0.5807, 0.4704], ["O", 0.7259, 0.0279, 0.3446], ["O", 0.1203, 0.1135, 0.7925], ["O", 0.0031, 0.8469, 0.5627], ["O", 0.9017, 0.0016, 0.6054], ["Sc", 0.5902, 0.2941, 0.7642], ["Hf", 0.4779, 0.7857, 0.6932], ["Sc", 0.8692, 0.2832, 0.7376], ["O", 0.7165, 0.3282, 0.4894], ["O", 0.8292, 0.6619, 0.3449], ["O", 0.0264, 0.2981, 0.5786], ["O", 0.9896, 0.2948, 0.3478], ["O", 0.9033, 0.1187, 0.7268], ["Hf", 0.2545, 0.8722, 0.4002], ["Sc", 0.007, 0.6447, 0.2919], ["O", 0.114, 0.7154, 0.4649], ["O", 0.4831, 0.7928, 0.5475], ["O", 0.9784, 0.3593, 0.4604], ["Sc", 0.1419, 0.3311, 0.5018], ["Sc", 0.0233, 0.1778, 0.6518], ["Sc", 0.3361, 0.2052, 0.5832], ["Hf", 0.1214, 0.507, 0.6104], ["O", 0.4332, 0.4215, 0.5967], ["Sc", 0.8437, 0.2727, 0.535], ["Sc", 0.0673, 0.179, 0.3093], ["O", 0.5605, 0.6765, 0.6494], ["Sc", 0.6905, 0.9485, 0.5703], ["O", 0.2957, 0.3202, 0.8812], ["O", 0.1215, 0.8348, 0.3302], ["Sc", 0.0262, 0.7266, 0.7581], ["O", 0.6463, 0.1068, 0.5577], ["O", 0.4629, 0.2195, 0.6858], ["Sc", 0.4417, 0.7376, 0.3346], ["Sc", 0.8607, 0.1347, 0.4119], ["O", 0.7284, 0.2777, 0.6795], ["O", 0.4104, 0.1055, 0.3967], ["O", 0.8066, 0.98, 0.8446], ["O", 0.8354, 0.4873, 0.2521], ["O", 0.8011, 0.816, 0.7201], ["Sc", 0.1716, 0.5514, 0.7478], ["Sc", 0.3589, 0.9179, 0.7849], ["Sc", 0.1483, 0.4832, 0.3847], ["O", 0.4152, 0.906, 0.3382], ["O", 0.5482, 0.2563, 0.5773], ["Hf", 0.2575, 0.1725, 0.424], ["O", 0.0807, 0.5224, 0.2505], ["Sc", 0.8226, 0.5, 0.6618], ["O", 0.257, 0.6689, 0.6696], ["Hf", 0.9502, 0.9634, 0.5122], ["O", 0.8534, 0.086, 0.5018], ["Sc", 0.4813, 0.4739, 0.6827], ["O", 0.9329, 0.9703, 0.2941], ["O", 0.4644, 0.9654, 0.8703], ["O", 0.5174, 0.4709, 0.268], ["O", 0.4083, 0.3546, 0.7621], ["Hf", 0.2721, 0.1376, 0.7386], ["O", 0.5793, 0.4436, 0.3831], ["O", 0.6947, 0.4562, 0.8256], ["Sc", 0.7717, 0.9964, 0.2633], ["O", 0.9537, 0.5059, 0.7393], ["O", 0.1397, 0.9627, 0.4318], ["O", 0.2916, 0.5348, 0.3181], ["Sc", 0.6882, 0.4742, 0.3058], ["O", 0.3024, 0.6906, 0.4135], ["Sc", 0.8315, 0.7848, 0.6308], ["O", 0.5767, 0.8053, 0.2584], ["Sc", 0.6524, 0.0138, 0.8311], ["O", 0.7301, 0.3211, 0.3469], ["O", 0.2568, 0.5283, 0.5415], ["O", 0.3389, 0.0177, 0.5952], ["O", 0.5569, 0.5515, 0.4897], ["Hf", 0.3764, 0.4715, 0.8198], ["Hf", 0.9185, 0.9713, 0.7812], ["Hf", 0.2979, 0.7291, 0.5042], ["O", 0.7569, 0.5783, 0.5943], ["O", 0.711, 0.2019, 0.796], ["Sc", 0.7183, 0.6441, 0.7895], ["O", 0.1951, 0.7237, 0.7898], ["O", 0.4088, 0.2399, 0.4908], ["O", 0.7313, 0.7946, 0.5491], ["O", 0.6242, 0.9647, 0.6514], ["Sc", 0.21, 0.8481, 0.6444], ["O", 0.1712, 0.4498, 0.8236], ["O", 0.3788, 0.9289, 0.48], ["O", 0.3999, 0.9306, 0.6918], ["Sc", 0.8444, 0.4432, 0.4195], ["Sc", 0.9765, 0.6665, 0.5335], ["Hf", 0.5214, 0.1343, 0.4924], ["O", 0.4123, 0.1216, 0.7943], ["O", 0.2029, 0.1776, 0.658], ["O", 0.846, 0.8469, 0.4375], ["Sc", 0.9753, 0.8854, 0.3652], ["O", 0.5481, 0.6667, 0.3755], ["O", 0.1668, 0.7051, 0.5744], ["O", 0.376, 0.5706, 0.7389], ["Sc", 0.6323, 0.4402, 0.5315], ["O", 0.0075, 0.5422, 0.3627], ["O", 0.9352, 0.19, 0.2437], ["H", 0.569, 0.7246, 0.2376], ["H", 0.6111, 0.1348, 0.2247], ["H", 0.1679, 0.5262, 0.2627], ["H", 0.4702, 0.4337, 0.2307], ["H", 0.122, 0.4076, 0.8599], ["H", 0.2209, 0.229, 0.8679], ["H", 0.4557, 0.0428, 0.8856], ["H", 0.6968, 0.4438, 0.8679]]}, "definitions": "The barrier for holes is the channel's valence edge less the insulator's, and that for electrons is the insulator's conduction edge less the channel's. By our own rule, the glass's valence edge passes over one filled level for every 20 anions, which in oxides usually puts it 0.2 to 0.7 eV under the highest, and with nitrogen can put it further. Its conduction edge passes over up to as many empty levels that are spread over fewer than ten atoms.", "run_times": ["r²SCAN and HSE06 on the channel in our DFT code, 2 runs (3 to 12 atoms): 22 to 28 s each on 16 vCPUs (AMD EPYC, Intel Xeon).", "melt, quench and vibrations of the glass with PET-MAD, 6 runs (106 atoms): 2,144 to 2,496 s each on 4 vCPUs (AMD EPYC).", "r²SCAN relaxation of the glass in our DFT code, 6 runs (106 atoms): 123 to 432 s each on 16 vCPUs (AMD EPYC).", "levels of the glass in our DFT code, once with HSE06 and twice with dielectric-dependent PBE0, 6 runs (106 atoms): 331 to 593 s each on 16 vCPUs (AMD EPYC).", "melt and quench of the film with PET-MAD, 16 runs (126 atoms): 1,085 to 2,797 s each on 4 vCPUs (AMD EPYC, Intel Xeon).", "relaxation of the sheet on the film with PET-MAD and D3, 16 runs (162 atoms): 327 to 798 s each on 4 vCPUs (AMD EPYC, Intel Xeon).", "r²SCAN+rVV10 relaxation of the stack in our DFT code, 16 runs (162 atoms): 75 to 151 s each on 16 vCPUs (AMD EPYC, Intel Xeon)."]}